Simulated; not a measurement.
{"formula": "Ba2SrCaSe4", "space_group": "P2/m", "property": "band gap under pressure", "method": {"name": "r²SCAN+rVV10, from cells of slightly less and more volume with the shape and atoms relaxed, at 0 K", "program": "dft", "known_error": "In our tests of r²SCAN on nine mostly stiff crystals without moments, the gap's dE/d ln V was on average 1.0 eV from the measured one and its dE/dP 7 meV per GPa, though a soft crystal's error per GPa can be many times that."}, "notes": ["The remaining notes are on the crystal's structure and ground state.", "The gap in r²SCAN+rVV10 is typically 20 to 30% too narrow, by our tests."], "values": {"gap_slope_with_pressure_meV_per_GPa": -45.9, "gap_slope_with_log_volume_eV": 2.05, "least_direct_gap_slope_with_log_volume_eV": 2.02, "hydrostatic_bulk_modulus_GPa": 44.7}, "structure": {"cell": {"a": 7.763, "b": 4.484, "c": 7.786, "beta": 109.41}, "sites": [["Ba", "1a", 0, 0, 0], ["Ba", "1e", 0.5, 0.5, 0], ["Sr", "1f", 0, 0.5, 0.5], ["Ca", "1g", 0.5, 0, 0.5], ["Se", "2m", 0.2496, 0, 0.7316], ["Se", "2n", 0.2628, 0.5, 0.2718]], "relaxed_in": "r²SCAN+rVV10", "starting_structure": "a calculated one from the Alexandria database"}, "ground_state": {"method": "r²SCAN+rVV10", "program": "dft", "energy_above_hull_meV_per_atom": 31, "band_gap_eV": 2.27, "magnetic_order": "none"}, "notes_on_the_results": {"notes": ["With 2% less and more volume (steps of 0.02 in ln V), and the shape and atoms relaxed, the pressure changes by +0.93 and −0.86 GPa, which is a bulk modulus of 44.7 GPa. Each 1% of volume changes a by 0.34%, b by 0.35% and c by 0.31%, and the angles too.", "The r²SCAN+rVV10 gap changes by −42 meV when squeezed and by +40 meV when stretched, so dE/d ln V is 2.05 eV and dE/dP is −45.9 meV per GPa.", "The least direct gap changes by −42 meV when squeezed and by +39 meV when stretched, so its dE/d ln V is 2.02 eV and its dE/dP is −45.3 meV per GPa."]}, "run_times": {"this_property": ["r²SCAN+rVV10 relaxation in a fixed cell, 7 runs (8 atoms, 144 k-points): from 7 s (2 steps) to 16 s (3 steps) on 16 vCPUs (AMD EPYC), summing to 80 s.", "r²SCAN+rVV10 single point with band energies, 3 runs (8 atoms, bands at 46 k-points): from 13 s to 15 s (both of those: 36 k-points) on 4 vCPUs (AMD EPYC), summing to 41 s.", "Together these used 24 vCPU-minutes."]}}